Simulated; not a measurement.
{"formula": "AgNiF6", "space_group": "P2_1/c", "property": "refractive index and optical absorption", "method": {"name": "r²SCAN+U by independent particles, moved to HSE06's gap, without excitons, local fields, phonons or spin–orbit coupling", "program": "dft", "known_error": "We have no test on magnets, and in our tests on 54 other crystals with direct gaps over 1.2 eV, it missed the refractive index measured below the gap by 3% on average."}, "notes": ["HSE06 can hold up moments and open a false gap in a compound that is really a metal, as many with one d electron or a mixed valence are.", "The onsets share the error of HSE06's gap. In our tests on 44 magnetic insulators of 3d metals, HSE06 missed the measured gap, mostly an edge of absorption, by 0.7 eV on average, and was usually too wide.", "Coordinates of k are in the reciprocal axes of the conventional cell.", "The remaining notes are on the crystal's structure and ground state.", "r²SCAN+U can choose the wrong magnetic order, or give one to a crystal that really has none."], "caution": "Some of these results are doubtful; see the notes after them.", "values": {"refractive_index_at_long_wavelengths": 2.45, "electronic_permittivity": 5.98, "refractive_index_at_589_nm": 3.71, "refractive_index_at_589_nm_by_polarisation": {"at 13° from c": 3.53, "along b": 3.65, "at 22° from a": 3.94}, "birefringence_at_long_wavelengths": 0.122, "birefringence_at_589_nm": 0.416, "abbe_number": null, "onset_of_direct_absorption_at_1_per_μm_eV": 2.11, "onset_above_band_gap_eV": 0.31, "onset_of_direct_absorption_at_10_per_μm_eV": 2.18, "direct_absorption_at_589_nm_per_μm": 0.81, "efficiency_of_an_ideal_solar_cell_0.5_μm_thick_by_direct_absorption_percent": 18.2}, "structure": {"cell": {"a": 4.963, "b": 5.297, "c": 9.157, "beta": 124.58}, "sites": [["Ag", "2a", 0, 0, 0], ["Ni", "2d", 0.5, 0, 0.5], ["F", "4e", 0.1233, 0.1669, 0.433], ["F", "4e", 0.2788, 0.7, 0.436], ["F", "4e", 0.3862, 0.0362, 0.2601]], "relaxed_in": "r²SCAN+U (U = 2.4 eV on Ni)", "starting_structure": "a calculated one from the Alexandria database"}, "ground_state": {"method": "r²SCAN+U", "program": "dft", "energy_above_hull_meV_per_atom": 34, "magnetic_order": "antiferromagnetic"}, "notes_on_the_results": {"notes": ["Every transition is moved up by 1.36 eV, which makes the least direct gap 1.89 eV, as in HSE06. The band gap in HSE06 is 1.80 eV, and without phonons nothing is absorbed between the two.", "The transition across r²SCAN+U's least direct gap, at the zone-boundary point k = (0.5, 0.5, −1), is forbidden or nearly so: its Kane energy 2|p|²/m is under 0.01 eV. No transition at that point up to 3.0 eV higher has a mean Kane energy of 1 eV.", "The polarisations' onsets lie close together: their spread, from where one reaches 1 per μm to where all do, is 0.08 eV.", "Up to 9 eV, the mean ε₂, smoothed by 0.1 eV, has peaks of 14 at 2.5 eV, 6.5 at 3.7 eV and 2.9 at 6.4 eV.", "Light of 589 nm lies above the direct gap, so the index there is the real part of a complex one, which we haven't tested and which can change fast with the wavelength. The mean index doesn't rise from 656 nm to 486, where it is 3.10 and 2.93, so it has no Abbe number.", "Sunlight (AM1.5G) offers 19.6 mA/cm² above the band gap of 1.80 eV, of which a film 500 nm thick on a mirror, with no reflection at its front, absorbs 13.3 by direct transitions. With only the radiative loss of a perfect absorber with that gap, a film's efficiency would be 18.2%. That is as uncertain as the absorption near the edge.", "The shift exceeds the gap that it corrects, so the strength of the absorption near the edge is uncertain. Where that absorption is strong, the index is uncertain too, even at long wavelengths. In a magnet one shift for all transitions is crude, and those within an ion's own shell, which colour many such crystals, are missing.", "The remaining notes are on the crystal's structure and ground state.", "Another structure of this formula, one built by analogy with a form of AgPdF₆, in space group P-1, lies 8 meV per atom below the crystal.", "Against the structure on which the magnetic orders were first compared, the lowest one's relaxation strains the crystal by up to 2.4% and shifts atoms by up to 0.08 Å.", "The crystal has moments on Ag, which has no U, and in our tests on such compounds the gap in r²SCAN+U was typically a third of HSE06's."]}, "run_times": {"this_property": ["HSE06 single point with band energies (16 atoms, 36 k-points, bands at 7 k-points, spin-polarised): 75 s on 16 vCPUs (AMD EPYC).", "r²SCAN+U single point with independent-particle optics (16 atoms, 200 k-points, 100-point k-mesh for the optics, 134 bands, k·p interpolation between the k-points, spin-polarised): 57 s on 16 vCPUs (AMD EPYC).", "r²SCAN+U single point with independent-particle optics (16 atoms, 200 k-points, 1 k-point for the optics, 31 empty bands, spin-polarised): 81 s on 16 vCPUs (AMD EPYC).", "Together these used 57 vCPU-minutes."]}}